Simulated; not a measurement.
{"material": "P6₃/mcm Zr₅Si₃(10-10) on Cmcm HfSi₂(021)", "family": "joints between two conductors", "design": {"substrate": "HfSi2", "film": "Zr5Si3", "fit": 1}, "method": "One abrupt interface between two stoichiometric slabs in vacuum, at 0 K, with the film strained to the substrate. Indices are on the axes of each space group's standard setting. Each crystal was relaxed beforehand in r²SCAN+rVV10 in VASP. The learned potential PET-MAD ranked its faces and endings, and with D3 chose the arrangement, and but for magnetic metals and some other magnets set the film's thinning and inner displacements and each slab's far face, which DFT holds as they are. r²SCAN+rVV10 in our DFT code (PAW, 480 eV, dipole correction) relaxed up to 6 Å on each side of the interface, and the same atoms of each slab alone, for up to three pairs of endings. The values are those of the pair with the highest work of separation less the cost of its two cuts, which is the potential's less what the bare slabs gain in DFT.", "check_against_measurements": {"summary": "The works were compared with published values for 30 pairs. The 6 pairs of solid elements, whose values rest on estimated surface energies, were 0.27 J/m² off (root mean square), but the 24 of a metal on a carbide, nitride or boride, mostly measured as liquid drops and then raised by 28% (the median by which the solid metals' calculated surface energies exceed their liquids' measured surface tensions), were 1.3 J/m² too high on average, and their differences hardly beat predicting none (1.15 against 1.26 J/m²). The work functions of 41 faces, nearly all of elements, were 0.31 eV off, and 0.11 eV too low on average. Works between other compounds, and the distance, are unchecked. About a fifth of the library was added after this comparison: most of its magnets, ordered alloys and semimetals, every crystal of over 24 atoms, and those with Pr, Nd or a noble gas.", "properties": {"work of separation": {"bar": "missed, with an error in a change of 1.18 J/m², against a bar of 0.45 and 1.44 for predicting no change", "least_change_taken_as_resolved": "1.45 J/m²"}, "contact potential": {"bar": "missed, with an error in a change of 0.41 eV, against a bar of 0.30 and 0.82 for predicting no change", "least_change_taken_as_resolved": "0.45 eV"}}}, "warnings": ["Nothing tests how far the two crystals would react in time, or whether this interface could be grown. Other faces, endings or oxygen contents can give very different values."], "substrate": {"formula": "HfSi2", "space_group": "Cmcm", "lattice_lengths_A": [3.649, 14.542, 3.638], "face": "(021)", "cells_in_the_ending": 1, "outer_planes_before_relaxing": "Si, Si at 0.3 Å, Hf₂ at 1.2 Å, Si at 2.0 Å", "on_the_relaxed_bare_face": "each element's outermost atom lies at a depth of 0.0 Å for Si and 1.1 Å for Hf", "bare_work_function_eV": 4.87}, "film": {"formula": "Zr5Si3", "space_group": "P6_3/mcm", "lattice_lengths_A": [7.985, 7.985, 5.552], "face": "(10-10)", "cells_in_the_ending": 1, "outer_planes_before_relaxing": "Zr₂, Zr₂ at 0.5 Å, Si₂ at 0.9 Å, Si₂ at 2.5 Å", "on_the_relaxed_bare_face": "each element's outermost atom lies at a depth of 0.0 Å for Zr and 0.5 Å for Si", "note": "The lattice lengths are the unstrained crystal's, and the bare levels the strained film's.", "bare_work_function_eV": 3.62}, "fit": "2 cells of Zr₅Si₃(10-10) on 3 of HfSi₂(021), with [1-21-3] along [31-2], in 89.0 Å² and 136 atoms; the film is strained by +1.8% and −1.4% in the plane and −0.1% along its normal", "values": {"work_of_separation_J_per_m2": 3.21, "shortest_distance_across_A": 2.48, "contact_potential_eV": -1.25}, "standard_errors": {}, "definitions": {"work_of_separation_J_per_m2": "The energy to part the interface into two relaxed slabs, with the film still strained.", "shortest_distance_across_A": "The shortest distance between an atom of the substrate and one of the film.", "contact_potential_eV": "The film's work function less the substrate's, on the bare faces that join."}, "search": ["the learned potential PET-MAD, with D3's dispersion, relaxed 30 placings of 3 pairs of endings, and has a work of separation of 3.52 J/m² for this one", "HfSi₂ ends, before relaxing and in one cell of its face, in Si, Si at 0.3 Å, Hf₂ at 1.2 Å, Si at 2.0 Å", "Zr₅Si₃ ends, before relaxing and in one cell of its face, in Zr₂, Zr₂ at 0.5 Å, Si₂ at 0.9 Å, Si₂ at 2.5 Å"], "other_endings": ["in the same DFT with Zr₅Si₃ ending in Si₂, Zr₂ at 0.4 Å, Zr₂ at 0.9 Å, Zr₂Si₂ at 2.7 Å, which ranks 0.32 J/m² behind: contact potential −0.44 eV and work of separation 2.84 J/m², with a bare work function of 4.43 eV for Zr₅Si₃ and Si–Si nearest across (its joined cell's furthest atom, of Si, moved 0.58 Å)", "in the same DFT with Zr₅Si₃ ending in Zr₂Si₂, Zr₂ at 1.8 Å, Zr₂ at 2.3 Å, Si₂ at 2.7 Å, which ranks 0.33 J/m² behind: contact potential −1.16 eV and work of separation 2.90 J/m², with a bare work function of 3.71 eV for Zr₅Si₃ and Si–Si nearest across (its joined cell's furthest atom, of Si, moved 1.67 Å; less sure, for a rearranged joined cell)"], "bonding": "shortest distance across 2.48 Å (Si–Si, the film's atom first); contacts within 1.17 times their covalent radii and 0.7 Å of both atoms' shortest: Si–Si 3.4 per nm² at 2.48–2.56 Å, Zr–Si 16.9 per nm² at 2.53–3.12 Å, Zr–Hf 7.9 per nm² at 2.97–3.43 Å", "structure": {"cell_A": [[5.474, 8.13, 0.0], [-5.474, 8.13, 0.0], [0.0, 0.0, 40.32]], "symbols": "Si Si Hf Hf Si Si Si Si Hf Hf Si Si Si Si Hf Hf Si Si Si Si Hf Hf Si Si Si Si Hf Hf Si Si Si Si Hf Hf Si Si Si Si Hf Hf Si Si Si Si Hf Hf Si Si Si Si Hf Hf Si Si Si Si Hf Hf Si Si Si Si Hf Hf Si Si Si Si Hf Hf Si Si Zr Zr Si Si Zr Zr Zr Zr Si Si Si Si Zr Zr Zr Zr Zr Zr Si Si Zr Zr Zr Zr Si Si Si Si Zr Zr Zr Zr Zr Zr Si Si Zr Zr Zr Zr Si Si Si Si Zr Zr Zr Zr Zr Zr Si Si Zr Zr Zr Zr Si Si Si Si Zr Zr Zr Zr", "substrate_atoms": 72, "positions_from_the_learned_potential_A": [[0.0, 13.08, 7.38], [0.0, 9.31, 7.82], [-3.65, 6.69, 8.49], [1.82, 11.33, 8.66], [1.83, 8.61, 9.32], [0.0, 13.26, 9.71], [-0.0, 11.06, 10.63], [-3.65, 7.72, 11.05], [1.82, 13.17, 11.7], [1.82, 9.61, 11.97], [-0.0, 15.04, 12.63], [0.0, 11.67, 12.98], [-0.0, 9.47, 13.91], [-3.66, 6.09, 14.27], [1.84, 11.52, 14.93], [-0.0, 16.1, 15.2], [0.0, 13.39, 15.89], [-0.0, 10.2, 16.29], [-3.63, 7.86, 17.22], [1.92, 12.59, 17.6], [1.93, 9.92, 18.2], [-0.01, 14.42, 18.33], [-0.02, 12.0, 19.69], [0.01, 8.47, 19.39], [1.83, 4.95, 7.38], [-3.65, 9.31, 7.82], [3.65, 6.69, 8.49], [-1.82, 11.33, 8.66], [-1.82, 8.61, 9.32], [1.83, 5.13, 9.71], [1.82, 2.93, 10.63], [3.65, 7.72, 11.05], [-1.82, 13.17, 11.7], [-1.83, 9.61, 11.97], [1.82, 6.91, 12.63], [1.82, 3.54, 12.98], [-3.65, 9.47, 13.91], [3.66, 6.09, 14.27], [-1.84, 11.52, 14.93], [1.83, 7.98, 15.19], [1.85, 5.27, 15.83], [-3.7, 10.03, 16.25], [3.62, 7.86, 17.22], [-1.92, 12.59, 17.59], [-1.94, 9.92, 18.2], [1.67, 6.38, 18.28], [1.61, 3.64, 19.06], [-3.43, 7.9, 19.68], [-1.82, 4.95, 7.38], [3.65, 9.31, 7.82], [0.0, 6.69, 8.49], [-0.0, 3.2, 8.66], [0.0, 0.48, 9.32], [-1.82, 5.13, 9.71], [-1.82, 2.93, 10.63], [0.0, 7.72, 11.05], [0.0, 5.04, 11.7], [-0.0, 1.48, 11.97], [-1.82, 6.91, 12.63], [-1.82, 3.54, 12.98], [3.65, 9.47, 13.91], [0.0, 6.1, 14.25], [-0.0, 3.38, 14.89], [-1.84, 7.99, 15.19], [-1.84, 5.27, 15.84], [3.69, 10.03, 16.25], [0.0, 8.03, 17.12], [-0.0, 4.41, 17.43], [-0.0, 1.58, 18.27], [-1.67, 6.39, 18.28], [-1.6, 3.64, 19.08], [3.4, 7.91, 19.68], [-2.76, 8.19, 32.94], [-0.02, 3.71, 32.93], [2.72, 10.94, 32.92], [-0.03, 9.09, 32.92], [-2.76, 4.92, 31.28], [-0.02, 6.98, 31.28], [-4.13, 10.01, 30.66], [4.09, 10.01, 30.66], [-0.02, 4.37, 30.35], [-2.76, 7.53, 30.35], [2.72, 11.61, 28.78], [-0.02, 8.41, 28.79], [1.35, 5.95, 28.42], [-1.39, 5.95, 28.42], [-0.02, 2.91, 27.86], [-2.76, 8.98, 27.86], [2.72, 12.1, 26.11], [-0.02, 7.93, 26.11], [-2.76, 6.86, 26.11], [-0.02, 5.03, 26.11], [-2.76, 9.01, 24.39], [-0.02, 2.88, 24.43], [1.36, 5.91, 23.84], [-1.4, 5.9, 23.84], [-0.02, 8.41, 23.44], [2.71, 11.59, 23.35], [-2.73, 7.56, 22.04], [-0.01, 4.23, 22.03], [1.31, 9.97, 21.42], [-1.35, 9.97, 21.42], [-0.02, 6.75, 21.2], [-2.97, 4.99, 20.88], [2.71, 8.19, 32.94], [-0.02, 11.84, 32.93], [-2.76, 10.94, 32.92], [-0.03, 0.96, 32.92], [2.72, 4.92, 31.28], [-0.02, 15.11, 31.28], [1.35, 10.01, 30.66], [-1.39, 10.01, 30.66], [-0.02, 12.5, 30.35], [2.72, 7.53, 30.35], [-2.76, 11.61, 28.78], [-0.02, 0.28, 28.79], [1.35, 14.08, 28.42], [-1.39, 14.08, 28.42], [-0.02, 11.04, 27.86], [2.72, 8.98, 27.86], [-2.76, 12.1, 26.11], [-0.02, 16.06, 26.11], [2.72, 6.86, 26.11], [-0.02, 13.16, 26.11], [2.72, 9.01, 24.39], [-0.02, 10.98, 24.41], [1.35, 14.08, 23.85], [-1.38, 14.09, 23.85], [-0.02, 0.37, 23.43], [-2.76, 11.59, 23.36], [2.69, 7.57, 22.05], [-0.02, 12.44, 22.09], [-4.07, 10.05, 21.32], [4.04, 10.06, 21.32], [-0.02, 15.15, 21.18], [2.91, 5.0, 20.91]], "relaxed_positions_A": [[0.0, 13.08, 7.38], [0.0, 9.31, 7.82], [-3.65, 6.69, 8.49], [1.82, 11.33, 8.66], [1.83, 8.61, 9.32], [0.0, 13.26, 9.71], [-0.0, 11.06, 10.63], [-3.65, 7.72, 11.05], [1.82, 13.17, 11.7], [1.82, 9.61, 11.97], [0.0, 15.04, 12.63], [0.0, 11.67, 12.98], [0.0, 9.47, 13.91], [-3.65, 6.09, 14.29], [1.84, 11.52, 14.92], [-0.0, 16.11, 15.21], [-0.0, 13.39, 15.89], [-0.0, 10.16, 16.28], [-3.64, 7.9, 17.24], [1.89, 12.59, 17.61], [1.94, 9.93, 18.24], [-0.0, 14.44, 18.35], [-0.01, 12.05, 19.71], [0.0, 8.47, 19.43], [1.83, 4.95, 7.38], [-3.65, 9.31, 7.82], [3.65, 6.69, 8.49], [-1.82, 11.33, 8.66], [-1.82, 8.61, 9.32], [1.83, 5.13, 9.71], [1.82, 2.93, 10.63], [3.65, 7.72, 11.05], [-1.82, 13.17, 11.7], [-1.83, 9.61, 11.97], [1.82, 6.91, 12.63], [1.82, 3.54, 12.98], [-3.65, 9.47, 13.91], [3.65, 6.09, 14.29], [-1.84, 11.52, 14.92], [1.83, 8.0, 15.21], [1.84, 5.28, 15.87], [-3.69, 10.04, 16.25], [3.64, 7.9, 17.24], [-1.89, 12.58, 17.61], [-1.95, 9.93, 18.23], [1.71, 6.39, 18.32], [1.65, 3.67, 19.11], [-3.44, 8.0, 19.69], [-1.82, 4.95, 7.38], [3.65, 9.31, 7.82], [0.0, 6.69, 8.49], [-0.0, 3.2, 8.66], [0.0, 0.48, 9.32], [-1.82, 5.13, 9.71], [-1.82, 2.93, 10.63], [0.0, 7.72, 11.05], [0.0, 5.04, 11.7], [-0.0, 1.48, 11.97], [-1.82, 6.91, 12.63], [-1.82, 3.54, 12.98], [3.65, 9.47, 13.91], [-0.0, 6.1, 14.27], [-0.0, 3.39, 14.91], [-1.84, 8.0, 15.21], [-1.84, 5.28, 15.87], [3.69, 10.04, 16.25], [0.0, 8.02, 17.16], [-0.0, 4.42, 17.49], [-0.0, 1.62, 18.28], [-1.71, 6.39, 18.32], [-1.65, 3.67, 19.11], [3.43, 8.0, 19.68], [-2.76, 8.22, 33.02], [-0.02, 3.74, 33.02], [2.72, 10.97, 33.01], [-0.02, 9.12, 33.01], [-2.75, 4.95, 31.37], [-0.02, 7.01, 31.37], [-4.12, 10.04, 30.74], [4.09, 10.04, 30.74], [-0.01, 4.4, 30.44], [-2.75, 7.56, 30.44], [2.72, 11.64, 28.87], [-0.01, 8.45, 28.87], [1.35, 5.98, 28.51], [-1.38, 5.98, 28.51], [-0.02, 2.94, 27.95], [-2.75, 9.01, 27.95], [2.72, 12.13, 26.2], [-0.02, 7.96, 26.2], [-2.75, 6.89, 26.2], [-0.01, 5.07, 26.2], [-2.76, 9.05, 24.49], [-0.02, 2.9, 24.54], [1.36, 5.94, 23.93], [-1.39, 5.94, 23.93], [-0.01, 8.46, 23.52], [2.72, 11.61, 23.45], [-2.71, 7.59, 22.1], [-0.01, 4.26, 22.13], [1.33, 9.99, 21.47], [-1.36, 9.99, 21.47], [-0.02, 6.78, 21.3], [-2.9, 5.02, 21.04], [2.72, 8.22, 33.02], [-0.02, 11.87, 33.02], [-2.75, 10.97, 33.01], [-0.02, 0.99, 33.01], [2.72, 4.95, 31.37], [-0.02, 15.14, 31.37], [1.35, 10.04, 30.74], [-1.38, 10.04, 30.74], [-0.01, 12.53, 30.44], [2.72, 7.56, 30.44], [-2.75, 11.64, 28.87], [-0.01, 0.32, 28.87], [1.35, 14.11, 28.51], [-1.38, 14.11, 28.51], [-0.02, 11.07, 27.95], [2.72, 9.01, 27.95], [-2.75, 12.13, 26.2], [-0.02, 16.09, 26.2], [2.72, 6.89, 26.2], [-0.01, 13.2, 26.2], [2.73, 9.05, 24.49], [-0.02, 11.01, 24.5], [1.35, 14.12, 23.91], [-1.38, 14.13, 23.91], [-0.02, 0.4, 23.5], [-2.76, 11.61, 23.45], [2.68, 7.59, 22.09], [-0.01, 12.46, 22.15], [-4.08, 10.09, 21.38], [4.05, 10.09, 21.38], [-0.01, 15.15, 21.23], [2.87, 5.02, 21.05]], "largest_force_eV_per_A": 0.025}, "run_times": ["structure search with the learned potential PET-MAD and D3 (136 atoms): 241 s on 16 vCPUs (AMD EPYC).", "r²SCAN+rVV10 relaxation of a slab in our DFT code, 7 runs (64 to 136 atoms): 44 to 1,126 s each on 16 vCPUs (Intel Xeon).", "r²SCAN+rVV10 single point of a slab in our DFT code, 7 runs (64 to 136 atoms): 43 to 593 s each on 16 vCPUs (Intel Xeon)."]}